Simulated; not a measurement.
{"formula": "ZnInGaTeSe3", "space_group": "P1", "property": "refractive index and optical absorption", "method": {"name": "r²SCAN+rVV10 by independent particles, moved to HSE06's gap, without excitons, local fields, phonons or spin–orbit coupling", "program": "dft", "known_error": "In our tests on 54 crystals with direct gaps over 1.2 eV, it missed the refractive index measured below the gap by 3% on average, while Abbe numbers were about a quarter too high, and absorption near the edge was often only half the measured."}, "notes": ["If p, d or f levels of Te form a band edge, spin–orbit coupling mixes them, which can shrink the spread between polarisations.", "The onsets share the error of HSE06's gap. In our tests on 150 semiconductors to which it gave 1 to 4 eV, HSE06 missed the measured gap by 0.3 eV on average, and was up to about 1 eV too narrow in ionic ones.", "The remaining notes are on the crystal's structure and ground state.", "The gap in r²SCAN+rVV10 is typically 20 to 30% too narrow, by our tests.", "With spin–orbit coupling a gap in r²SCAN+rVV10 is usually too narrow, so it needn't be nearer the real one than the gap without."], "caution": "Some of these results are doubtful; see the notes after them.", "values": {"refractive_index_at_long_wavelengths": 2.68, "electronic_permittivity": 7.19, "refractive_index_at_589_nm": 3.02, "refractive_index_at_589_nm_by_polarisation": {"at 55° from a": 2.96, "at 32° from b": 3.03, "at 17° from c": 3.07}, "birefringence_at_long_wavelengths": 0.032, "birefringence_at_589_nm": 0.109, "abbe_number": null, "onset_of_direct_absorption_at_1_per_μm_eV": 2.14, "onset_above_band_gap_eV": 0.15, "onset_of_direct_absorption_at_10_per_μm_eV": 2.95, "direct_absorption_at_589_nm_per_μm": 0.83, "efficiency_of_an_ideal_solar_cell_0.5_μm_thick_by_direct_absorption_percent": 19.3}, "structure": {"cell": {"a": 5.819, "b": 5.825, "c": 6.868, "alpha": 113.88, "beta": 113.79, "gamma": 91.3}, "sites": [["Zn", "1a", 0, 0, 0], ["In", "1a", 0.4861, 0.5177, 0.003], ["Ga", "1a", 0.2584, 0.7762, 0.5141], ["Te", "1a", 0.881, 0.3746, 0.2923], ["Se", "1a", 0.0983, 0.119, 0.7326], ["Se", "1a", 0.3785, 0.9175, 0.2747], ["Se", "1a", 0.6224, 0.6359, 0.7317]], "relaxed_in": "r²SCAN+rVV10", "starting_structure": "a calculated one from the Open Quantum Materials Database"}, "ground_state": {"method": "r²SCAN+rVV10", "program": "dft", "energy_above_hull_meV_per_atom": 19, "magnetic_order": "none"}, "notes_on_the_results": {"notes": ["Every transition is moved up by 0.44 eV, which makes the least direct gap 1.99 eV, as in HSE06. That is also its band gap.", "The transition across r²SCAN+rVV10's least direct gap, at Γ, is allowed: its Kane energy 2|p|²/m is 3.1 eV, as a mean over polarisations.", "Some polarisation reaches 1 per μm at 2.02 eV, and at 2.31 eV all of them do, a spread of 0.29 eV.", "Up to 9 eV, the mean ε₂, smoothed, has a peak of 12 at 5.6 eV.", "Light of 589 nm lies above the direct gap, so the index there is the real part of a complex one, which we haven't tested and which can change fast with the wavelength. The mean index rises by 0.2410 from 656 to 486 nm, for an Abbe number of 8.4, which doesn't count, since the crystal absorbs at or near those wavelengths.", "Sunlight (AM1.5G) offers 14.7 mA/cm² above the band gap of 1.99 eV, of which a film 500 nm thick on a mirror, with no reflection at its front, absorbs 12.4. With only the radiative loss of a perfect absorber with that gap, a film's efficiency would be 19.3%.", "Spin–orbit coupling, which is left out, narrows the least direct gap by 0.14 eV, and may move the onsets by as much."]}, "run_times": {"this_property": ["HSE06 single point with band energies (7 atoms, 4×4×4 k-mesh, bands at 1 k-point): 2.2 min on 16 vCPUs (Intel Xeon).", "r²SCAN+rVV10 single point with independent-particle optics, 2 runs (7 atoms, 100 k-points): 75 s (1 k-point for the optics, 14 empty bands) and 21 min (35 empty bands) on 4 vCPUs (Intel Xeon).", "Together these used 2.1 vCPU-hours."]}}